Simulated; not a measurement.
{"formula": "ZrTaFe", "space_group": "Amm2", "property": "plasma frequency and Fermi velocity", "method": {"name": "r²SCAN", "program": "The DFT code and BoltzTraP2 26.3.1", "known_error": "In our tests on 28 metals, its plasma frequencies missed the measured ones by 13% in the median and were mostly too high, most of all in the magnets Fe and FeSn, at 1.7 and 2.6 times the measured."}, "notes": ["BoltzTraP2 interpolated the bands from 988 irreducible k-points. The sums over the Fermi surface are at 300 K, without spin–orbit coupling. The plasma frequency is Drude's, unscreened. All electrons are taken to have one mean free path λ, which isn't calculated. Correlations that make electrons heavier are left out.", "These are the figures of the magnetic order that is given, and can change much with that order.", "The remaining notes are on the crystal's structure and ground state.", "r²SCAN puts the magnetic metals Cr, Fe and Co too low in energy beside many of their compounds, so one that has been made can seem unstable, most of all where that element is among its competing phases.", "r²SCAN can give a metal moments that are too large, or that the real one lacks, and can choose the wrong order."], "caution": "The crystal's structure or ground state is in some doubt; see the notes after the results.", "values": {"plasma_frequency_eV": 1.72, "rms_fermi_velocity_1e5_m_per_s": 1.7, "resistivity_times_mean_free_path_1e-16_ohm_m2": 31.1, "lowest_plasma_frequency_eV": 0.86, "highest_plasma_frequency_eV": 2.04, "resistivity_times_mean_free_path_along_best_axis_1e-16_ohm_m2": 23.1, "resistivity_times_mean_free_path_along_worst_axis_1e-16_ohm_m2": 98.2}, "structure": {"cell": {"a": 8.648, "b": 5.404, "c": 8.97}, "sites": [["Zr", "4c", 0.1978, 0, 0], ["Zr", "4c", 0.3224, 0, 0.3294], ["Ta", "4c", 0.2618, 0, 0.6588], ["Ta", "4d", 0, 0.2443, 0.2615], ["Fe", "2a", 0, 0, 0.5068], ["Fe", "2b", 0.5, 0, 0.8378], ["Fe", "4e", 0.5, 0.2378, 0.0772]], "relaxed_in": "r²SCAN", "starting_structure": "a guess, made by putting other elements into another crystal's structure, and relaxing or resizing it with learned potentials"}, "ground_state": {"method": "r²SCAN", "program": "dft", "energy_above_hull_meV_per_atom": 67, "magnetic_order": "antiferromagnetic"}, "notes_on_the_results": {"notes": ["The plasma frequency is 2.04 eV along b, 2.00 along c and 0.86 along a, with a root mean square of 1.72. On their own k-mesh, these sums have 0.68 states per eV and atom at the Fermi level.", "The resistivity times λ is 23.1 × 10⁻¹⁶ Ω m² along b, 23.3 along c and 98.2 along a, with a harmonic mean of 31.1.", "The remaining notes are on the crystal's structure and ground state.", "Another structure of this formula, one from OQMD in space group Imma, lies 23 meV per atom below the crystal."]}, "run_times": {"this_property": ["r²SCAN single point with band energies, 14 runs (24 atoms, 256 k-points, spin-polarised): from 2.8 min (bands at 160 k-points) to 10 min (bands at 247 k-points) on 16 vCPUs, summing to 87 min.", "BoltzTraP2, band interpolation and Boltzmann transport, 4 runs (24 atoms): from 5 s (32 bands, 60 irreducible k-points) to 9 s (34 bands, 988 irreducible k-points) on 4 vCPUs (Intel Xeon), summing to 25 s.", "Together these used 23 vCPU-hours."]}}